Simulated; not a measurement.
{"formula": "Ta2VPt", "space_group": "Ama2", "property": "magnetic moments under pressure", "method": {"name": "r²SCAN, from cells of slightly less and more volume with the shape and atoms relaxed, at 0 K", "program": "dft", "known_error": "In our tests of r²SCAN on three strongly magnetic metals, the net moment's fall with pressure was within 12% of the measured one in two of them, but three times too small in YFe₂, and in 29 crystals whose d ln m/d ln V was 1 or more, another meta-GGA found no magnetic order in half, and typically differed by a factor of two in the rest."}, "notes": ["The values leave out spin–orbit coupling.", "The remaining notes are on the crystal's structure and ground state.", "r²SCAN can give a metal moments that are too large, or that the real one lacks, and can choose the wrong order."], "caution": "The crystal's structure or ground state is in some doubt; see the notes after the results.", "structure": {"cell": {"a": 5.113, "b": 7.153, "c": 7.088}, "sites": [["Ta", "4a", 0, 0, 0], ["Ta", "4b", 0.25, 0.1259, 0.3869], ["V", "4b", 0.25, 0.3757, 0.1374], ["Pt", "4b", 0.25, 0.2538, 0.7585]], "relaxed_in": "r²SCAN", "starting_structure": "a calculated one from the Open Quantum Materials Database"}, "values": {"log_moment_slope_with_log_volume": 2.9, "hydrostatic_bulk_modulus_GPa": 227}, "ground_state": {"method": "r²SCAN", "program": "dft", "energy_above_hull_meV_per_atom": 10, "magnetic_order": "antiferromagnetic", "kind_of_order_is_decided_in_this_method": false}, "notes_on_the_results": {"notes": ["With 2% less and more volume (steps of 0.02 in ln V), and the shape and atoms relaxed, in the same magnetic order, the pressure changes by +4.74 and −4.34 GPa, which is a bulk modulus of 227 GPa. Each 1% of volume changes a by 0.33%, b by 0.35% and c by 0.33%.", "The integral of the spin density's size, which is 0.37 μB per atom, changes by −5.78% when squeezed and by +5.81% when stretched, so d ln m/d ln V is 2.90.", "The remaining notes are on the crystal's structure and ground state.", "The magnetic order is undecided, since the lowest states are too close to rank with confidence."]}, "run_times": {"this_property": ["r²SCAN relaxation in a fixed cell, 6 runs (8 atoms, 700 k-points, spin-polarised): from 48 s (2 steps) to 91 s (4 steps) on 16 vCPUs (AMD EPYC), summing to 7.1 min."]}}